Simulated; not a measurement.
{"material": "amorphous SiO₂/largely crystalline HfO₂ with an oxide layer of 50% Ag and 50% Y, at 10.9×10¹⁴ cations/cm²", "family": "thinner and thicker dipole layers between amorphous silica and largely crystalline hafnia", "design": {"dopant": "Ag", "codopant": "Y", "share": 50, "cations": 12}, "added_cations_1e14_per_cm2": {"Ag": 5.44, "Y": 5.44}, "method": "Learned potentials made this structure. NEP89 quenched the two films, and PET-MAD relaxed them, and then, with every mass set to 25 u, melted the middle of the stack at 5000 K, held it at 3200 K for 4.5 ps, cooled it to 1400 K in 9 ps and then to 100 K, and relaxed it. r²SCAN at 500 eV (PAW, Γ point, dipole correction) then relaxed it for up to 12 steps, towards 0.12 eV/Å. Atoms tagged 0 stayed where the potentials put them, and those tagged 2 moved as one body. The undoped stacks' and crystalline oxides' values were calculated beforehand in the DFT code, with the same PAW files. A threshold shift is the vacuum step of a blank, which is the same stack with a layer of HfO₂, less this stack's. The blank's layer has as many cations as this one. What HSE06 adds to the blank is taken from a blank with eight. No cell was tested for whether bonds still join the silica to the hafnia.", "check_against_measurements": "At this dose the method failed its check. With La, Al and Y, mean shifts from the blank were 0.37 V off, where predicting no shift gives 0.29, though the three came out in the measured order. From the stack with no layer, which wasn't the check's zero, they were 0.20 V off. The measured values were interpolated or scaled from other doses, and the other elements and quantities are unchecked at this one. No measured shift was compared for Ag. Measured with Y alone, in other stacks: −0.14 V for 0.1 nm of its oxide, and −0.22 V for 0.7 nm (Zheng et al., IEEE Transactions on Electron Devices, 2022).", "limits": "There is no silicon channel, gate metal or fixed charge, and the layer was put at the interface by hand. The potentials have no explicit long-range electrostatics. PET-MAD's energies favour large dipoles more than r²SCAN's do, so it probably exaggerates differences between layers. The slab's free faces can set its gap. The melt's height is fixed by an assumed volume for each oxide, which the added thickness mostly repeats.", "note": "This is one small glass. Its step scatters from glass to glass by 0.6 to 1.2 V, depending on the layer, so only the mean of many is a prediction. A state's shares are as the DFT code divides it among the atoms, and another division would give other shares.", "zero_of_the_shifts": "The blank only adds HfO₂ to HfO₂, which should shift nothing, yet its vacuum step lies 0.41 ± 0.05 V from that of the stack with no layer, for an unknown cause. So the zero of these shifts is unsure by about that much, and those from the blank were mostly more negative than the measured ones.", "threshold_shift_of_all_cells_V": {"mean": -1.019, "standard_error": 0.088, "cells": 117, "mean_from_the_stack_with_no_layer": -0.579}, "r2SCAN": {"vacuum_step_hafnia_less_silica_eV": -0.244, "slab_gap_eV": 2.471, "highest_filled_state_shares": {"O": 0.4, "Si": 0.01, "Hf": 0.0, "Y": 0.01, "Ag": 0.58}, "lowest_empty_state_shares": {"O": 0.46, "Si": 0.04, "Hf": 0.02, "Y": 0.04, "Ag": 0.44}, "threshold_shift_V": -0.768, "largest_force_left_eV_per_angstrom": 0.102, "dopants": {"Ag": {"effective_coordination_number": 2.99, "oxygen_bond_angstrom": 2.32, "share_of_its_oxygens_on_Si": 0.71, "share_of_its_oxygens_on_Hf": 0.21}, "Y": {"effective_coordination_number": 5.08, "oxygen_bond_angstrom": 2.238, "share_of_its_oxygens_on_Si": 0.52, "share_of_its_oxygens_on_Hf": 0.52}}, "Si_O_Si_bridges": 40, "oxygens_on_one_Si": 16, "O_O_bonds": 0}, "structure_from_the_learned_potentials": {"cell_angstrom": [10.5, 10.5, 30.0], "elements": "O O Si O O O O O O Si Si O Si Si Si O O O Si O O O Si O O O Si Si O O Si O O O Si O Si O O Si O O O O O Si O Si O Si Si O O Si Si Si O O O O O Si O O O O Si Si O O O O Hf O O Hf Hf O O Hf O O O Hf O O O O O O O O O Hf O O O Hf Hf O O Hf O Hf O O Hf O Hf O Hf O O O Hf O Hf Hf O O O O O Hf Hf O Hf Hf Hf Hf O O O O O O Hf O O O O Hf O O Y O Y Y Y Ag O O O O Y O Ag O O Ag Ag O Ag O O Y Ag O", "tags": "011110111000001011111011111000010110111000100010011000110110111011010101211221211111222112112222112221111222212121111222221121121111112211222222111111111111111111111111", "positions_angstrom": [[4.499, 5.243, 8.115], [1.937, 2.749, 9.872], [6.141, 5.438, 11.966], [6.131, 9.24, 13.733], [1.581, 8.394, 11.097], [5.368, 9.921, 7.945], [4.086, 8.04, 14.691], [9.687, 0.031, 10.255], [4.368, 3.613, 15.026], [0.792, 3.009, 8.766], [7.914, 2.068, 6.491], [8.447, 5.785, 8.624], [2.76, 0.124, 5.751], [0.438, 2.083, 5.981], [7.673, 6.681, 9.727], [2.792, 8.955, 5.337], [0.601, 4.699, 16.04], [8.528, 8.047, 9.841], [3.902, 4.143, 16.508], [0.767, 6.59, 12.87], [9.638, 8.576, 12.134], [0.823, 3.657, 5.596], [3.159, 8.392, 10.778], [6.087, 1.132, 9.961], [7.446, 9.846, 11.356], [8.23, 1.872, 11.397], [1.935, 2.347, 11.473], [3.788, 9.513, 8.138], [1.086, 4.467, 8.047], [6.609, 2.054, 5.486], [2.963, 7.455, 6.168], [3.591, 6.955, 10.126], [4.731, 3.863, 5.861], [7.568, 5.867, 11.18], [4.771, 6.046, 9.513], [4.02, 1.155, 5.332], [9.561, 5.128, 15.884], [5.425, 4.151, 17.214], [4.014, 8.688, 12.132], [8.201, 5.135, 7.167], [9.337, 1.757, 5.738], [6.716, 5.608, 6.598], [0.375, 1.86, 11.811], [8.079, 3.522, 7.195], [2.84, 0.066, 7.37], [6.01, 0.874, 8.36], [6.128, 6.959, 9.308], [5.057, 2.26, 6.018], [9.622, 5.495, 6.397], [9.689, 1.612, 10.728], [6.943, 0.88, 11.31], [3.342, 8.028, 7.645], [1.396, 0.926, 5.29], [5.08, 5.308, 6.586], [0.718, 8.142, 12.473], [4.963, 8.142, 13.328], [7.493, 1.018, 7.682], [3.059, 1.303, 11.877], [6.175, 4.204, 12.979], [1.676, 6.366, 6.185], [5.144, 5.013, 10.734], [5.86, 0.311, 14.112], [9.883, 2.733, 9.566], [4.261, 6.503, 5.788], [3.496, 9.556, 9.718], [9.48, 6.753, 16.151], [0.707, 5.04, 6.534], [8.878, 9.246, 10.871], [0.707, 1.94, 7.563], [2.348, 3.643, 12.392], [5.08, 1.998, 7.631], [6.084, 1.166, 12.662], [9.063, 4.658, 23.171], [8.951, 9.76, 16.761], [7.502, 4.511, 19.276], [3.811, 2.072, 24.276], [7.311, 2.072, 24.278], [5.618, 4.908, 20.966], [5.56, 6.021, 24.651], [0.106, 0.469, 17.13], [2.048, 10.152, 21.029], [9.22, 7.166, 19.846], [6.781, 7.153, 18.634], [7.304, 0.391, 17.168], [0.307, 8.795, 22.895], [9.064, 3.216, 24.7], [3.811, 8.794, 22.892], [5.399, 2.151, 20.492], [0.237, 10.035, 19.003], [3.815, 6.072, 22.692], [5.963, 9.285, 17.15], [0.451, 2.076, 18.542], [7.305, 8.793, 22.893], [9.056, 9.907, 23.178], [7.309, 6.074, 22.692], [9.056, 0.772, 24.65], [4.002, 10.219, 19.059], [0.228, 5.976, 20.58], [5.559, 9.911, 23.181], [7.316, 3.544, 22.884], [2.06, 3.214, 24.694], [0.242, 0.86, 20.502], [5.632, 10.141, 21.052], [5.703, 3.69, 19.24], [0.172, 4.624, 19.01], [0.311, 6.075, 22.691], [5.564, 4.66, 23.169], [5.56, 0.776, 24.657], [0.308, 7.318, 24.281], [9.067, 10.283, 21.13], [3.81, 7.318, 24.281], [3.804, 4.657, 19.232], [9.055, 8.462, 24.705], [5.554, 7.413, 20.822], [9.042, 3.185, 18.496], [1.641, 9.308, 16.869], [7.359, 6.15, 20.502], [0.309, 2.071, 24.274], [2.059, 6.019, 24.647], [3.813, 3.543, 22.882], [2.059, 0.772, 24.648], [0.307, 0.824, 22.691], [7.406, 9.962, 19.102], [7.398, 0.899, 20.544], [7.306, 7.318, 24.282], [2.229, 2.105, 20.351], [1.953, 3.61, 19.09], [2.059, 9.906, 23.176], [5.606, 8.842, 19.35], [3.796, 6.248, 20.49], [4.332, 0.699, 14.406], [9.027, 5.02, 21.182], [8.513, 4.418, 16.921], [9.04, 2.15, 20.306], [3.817, 0.824, 22.693], [2.059, 8.461, 24.703], [3.823, 0.893, 20.652], [1.993, 4.791, 21.003], [7.307, 0.824, 22.694], [0.311, 3.544, 22.88], [5.556, 8.465, 24.71], [2.063, 4.658, 23.169], [9.06, 6.021, 24.649], [5.562, 3.218, 24.695], [4.285, 2.678, 13.068], [8.876, 4.521, 14.49], [6.726, 4.313, 15.288], [5.103, 7.218, 16.659], [2.199, 8.948, 19.026], [2.559, 6.361, 14.138], [5.67, 6.804, 12.73], [0.981, 1.064, 15.461], [2.884, 3.191, 17.325], [8.973, 1.748, 17.003], [8.653, 7.9, 17.89], [6.602, 6.367, 15.452], [1.367, 7.018, 16.523], [7.022, 2.013, 18.551], [3.444, 5.703, 16.355], [9.445, 5.472, 12.533], [9.8, 2.298, 14.559], [1.898, 7.193, 20.265], [1.433, 3.945, 14.271], [6.84, 0.927, 15.226], [4.03, 7.552, 18.748], [2.466, 10.067, 14.944], [8.22, 7.608, 14.278], [1.225, 9.08, 13.641]]}, "structure_after_r2SCAN": {"cell_angstrom": [10.5, 10.5, 30.0], "elements": "O O Si O O O O O O Si Si O Si Si Si O O O Si O O O Si O O O Si Si O O Si O O O Si O Si O O Si O O O O O Si O Si O Si Si O O Si Si Si O O O O O Si O O O O Si Si O O O O Hf O O Hf Hf O O Hf O O O Hf O O O O O O O O O Hf O O O Hf Hf O O Hf O Hf O O Hf O Hf O Hf O O O Hf O Hf Hf O O O O O Hf Hf O Hf Hf Hf Hf O O O O O O Hf O O O O Hf O O Y O Y Y Y Ag O O O O Y O Ag O O Ag Ag O Ag O O Y Ag O", "tags": "011110111000001011111011111000010110111000100010011000110110111011010101211221211111222112112222112221111222212121111222221121121111112211222222111111111111111111111111", "positions_angstrom": [[4.499, 5.243, 8.115], [1.952, 2.723, 9.837], [6.167, 5.403, 11.931], [6.154, 9.192, 13.678], [1.594, 8.385, 11.058], [5.368, 9.921, 7.945], [4.112, 7.97, 14.648], [9.704, 0.021, 10.198], [4.391, 3.535, 14.926], [0.792, 3.009, 8.766], [7.914, 2.068, 6.491], [8.447, 5.785, 8.624], [2.76, 0.124, 5.751], [0.438, 2.083, 5.981], [7.677, 6.688, 9.717], [2.792, 8.955, 5.337], [0.618, 4.594, 15.981], [8.541, 8.048, 9.783], [3.93, 4.043, 16.414], [0.799, 6.527, 12.763], [9.66, 8.551, 12.075], [0.823, 3.657, 5.596], [3.17, 8.382, 10.766], [6.09, 1.136, 9.953], [7.473, 9.824, 11.305], [8.251, 1.845, 11.364], [1.956, 2.301, 11.43], [3.788, 9.513, 8.138], [1.086, 4.467, 8.047], [6.609, 2.054, 5.486], [2.963, 7.455, 6.168], [3.598, 6.947, 10.11], [4.731, 3.863, 5.861], [7.586, 5.87, 11.159], [4.783, 6.043, 9.51], [4.02, 1.155, 5.332], [9.583, 5.039, 15.816], [5.451, 4.018, 17.116], [4.036, 8.668, 12.108], [8.201, 5.135, 7.167], [9.337, 1.757, 5.738], [6.716, 5.608, 6.598], [0.399, 1.827, 11.765], [8.079, 3.522, 7.195], [2.84, 0.066, 7.37], [6.01, 0.874, 8.36], [6.131, 6.965, 9.295], [5.057, 2.26, 6.018], [9.622, 5.495, 6.397], [9.707, 1.594, 10.694], [6.969, 0.854, 11.281], [3.342, 8.028, 7.645], [1.396, 0.926, 5.29], [5.08, 5.308, 6.586], [0.728, 8.092, 12.423], [4.982, 8.095, 13.294], [7.493, 1.018, 7.682], [3.08, 1.25, 11.802], [6.217, 4.148, 12.908], [1.676, 6.366, 6.185], [5.168, 4.985, 10.697], [5.869, 0.258, 14.062], [9.881, 2.738, 9.551], [4.261, 6.503, 5.788], [3.506, 9.553, 9.712], [9.501, 6.66, 16.079], [0.707, 5.04, 6.534], [8.908, 9.234, 10.822], [0.707, 1.94, 7.563], [2.38, 3.594, 12.345], [5.08, 1.998, 7.631], [6.109, 1.118, 12.624], [9.08, 4.545, 23.06], [8.959, 9.665, 16.645], [7.506, 4.381, 19.179], [3.828, 1.958, 24.165], [7.328, 1.959, 24.167], [5.635, 4.798, 20.849], [5.577, 5.907, 24.54], [0.111, 0.361, 17.048], [2.063, 10.037, 20.911], [9.244, 7.045, 19.739], [6.808, 7.042, 18.529], [7.318, 0.294, 17.08], [0.324, 8.682, 22.784], [9.081, 3.103, 24.589], [3.828, 8.681, 22.78], [5.411, 2.03, 20.404], [0.231, 9.898, 18.9], [3.832, 5.959, 22.581], [5.984, 9.186, 17.038], [0.476, 1.955, 18.457], [7.322, 8.68, 22.782], [9.072, 9.794, 23.067], [7.326, 5.961, 22.581], [9.073, 0.659, 24.539], [4.023, 10.1, 18.953], [0.25, 5.857, 20.476], [5.576, 9.797, 23.07], [7.332, 3.431, 22.773], [2.077, 3.1, 24.583], [0.252, 0.727, 20.395], [5.653, 10.021, 20.943], [5.713, 3.558, 19.147], [0.187, 4.502, 18.905], [0.328, 5.961, 22.58], [5.58, 4.547, 23.058], [5.577, 0.662, 24.546], [0.325, 7.204, 24.17], [9.082, 10.159, 21.014], [3.826, 7.205, 24.17], [3.826, 4.542, 19.127], [9.072, 8.349, 24.594], [5.579, 7.304, 20.724], [9.069, 3.092, 18.414], [1.654, 9.199, 16.783], [7.385, 6.025, 20.394], [0.326, 1.958, 24.163], [2.076, 5.905, 24.536], [3.83, 3.429, 22.771], [2.076, 0.658, 24.536], [0.324, 0.71, 22.58], [7.435, 9.83, 18.994], [7.416, 0.772, 20.439], [7.323, 7.205, 24.171], [2.276, 1.992, 20.233], [1.976, 3.492, 18.981], [2.076, 9.792, 23.064], [5.624, 8.729, 19.257], [3.819, 6.128, 20.381], [4.34, 0.638, 14.332], [9.049, 4.901, 21.067], [8.531, 4.318, 16.839], [9.053, 2.021, 20.202], [3.834, 0.71, 22.582], [2.076, 8.348, 24.592], [3.84, 0.776, 20.548], [2.005, 4.668, 20.88], [7.324, 0.711, 22.583], [0.328, 3.43, 22.769], [5.573, 8.352, 24.598], [2.08, 4.544, 23.058], [9.076, 5.907, 24.538], [5.579, 3.105, 24.584], [4.317, 2.625, 12.992], [8.908, 4.435, 14.414], [6.763, 4.196, 15.209], [5.142, 7.11, 16.59], [2.216, 8.831, 18.93], [2.601, 6.31, 14.042], [5.666, 6.757, 12.681], [1.003, 0.98, 15.396], [2.906, 3.083, 17.215], [8.989, 1.646, 16.931], [8.676, 7.825, 17.811], [6.625, 6.251, 15.368], [1.407, 6.897, 16.454], [7.021, 1.888, 18.462], [3.479, 5.604, 16.264], [9.49, 5.387, 12.481], [9.829, 2.234, 14.545], [1.917, 7.071, 20.153], [1.46, 3.898, 14.206], [6.85, 0.888, 15.16], [4.055, 7.433, 18.654], [2.489, 9.996, 14.906], [8.23, 7.498, 14.237], [1.235, 8.994, 13.616]]}, "run_times": ["melt and quench of 2 cells with the learned potential PET-MAD, 64 runs (168 atoms): 2,908 to 5,626 s each on 4 vCPUs (AMD EPYC, Intel Xeon).", "r²SCAN relaxation, 120 runs (168 atoms): 112 to 866 s each on 16 vCPUs (AMD EPYC, Intel Xeon).", "HSE06 single point, 4 runs (168 atoms): 666 to 1,757 s each on 16 vCPUs (AMD EPYC, Intel Xeon)."]}